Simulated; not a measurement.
{"formula": "Ba3NF3", "space_group": "P2_1/m", "property": "doping limits", "method": {"name": "r²SCAN supercells of the charged native defects, at one k-point, corrected for their size, and set against HSE06's band edges", "program": "VASP 6.6.1, with our DFT code for the band edges and the permittivity, and pydefect 0.10.1 for the correction", "known_error": "Where two crystals' limits differed by 0.75 eV or more, the one with the lower value had reached the higher measured carrier density in 26 of 26 p-type pairs, mostly against three oxides, and 36 of 47 n-type ones, and in wide gaps the limits can be too hopeful by 0.7 eV or more."}, "notes": ["The limits are from vacancies of Ba, N and F; interstitial Ba, N and F; the antisites F on N, F on Ba, N on Ba, Ba on F, Ba on N and N on F. Net charges are in brackets, with any spin. With its electrons paired, each is taken at its usual charges, or, if it has none, at growing charges of both signs, up to one that is too great for it, and beyond 4 only as far as its ions' full charges lead. Unpaired electrons are tried where one of those states has a level for them. A listed state needn't be the defect's stable one anywhere in the gap, and at a high charge may include carriers that the host traps beside it. The supercell has 56 atoms, and its images lie 11.1 Å apart. There, at one mean-value k-point, away from Γ, VASP relaxed 157 defect structures with PBEsol, and then, with r²SCAN, each defect's best at each charge that it held. A relaxation stops, often at its first step in the second functional, once it is predicted to gain under 4 meV more in the first or 8 meV in the second, and that gain is counted. One that runs out of steps may have up to 50 meV left. The size correction (after Kumagai and Oba) uses a static permittivity of 14 to 37 by axis.", "A limit is the Fermi level at which the first of these native defects costs nothing, and says nothing of whether a dopant dissolves or is shallow. The growth may be as rich in F as the element is at 0 K, and isn't limited by the hot gas.", "The remaining notes are on the crystal's structure and ground state.", "The gap in r²SCAN is typically 20 to 30% too narrow, by our tests."], "caution": "Some of these results are doubtful; see the notes after them.", "values": {"host_band_gap_eV": 2.27, "p_type_limit_above_valence_band_eV": 1.12, "n_type_limit_below_conduction_band_eV": 0.36, "growth_for_these_limits": "the one that needs the least gas"}, "structure": {"cell": {"a": 7.602, "b": 4.052, "c": 10.602, "beta": 102.14}, "sites": [["Ba", "2e", 0.0831, 0.25, 0.3677], ["Ba", "2e", 0.2247, 0.25, 0.9244], ["Ba", "2e", 0.5933, 0.25, 0.3453], ["N", "2e", 0.1675, 0.25, 0.657], ["F", "2e", 0.0103, 0.25, 0.108], ["F", "2e", 0.5544, 0.25, 0.0977], ["F", "2e", 0.6478, 0.25, 0.6053]], "relaxed_in": "r²SCAN", "starting_structure": "a calculated one from the Alexandria database"}, "ground_state": {"method": "r²SCAN", "program": "our DFT code", "energy_above_hull_meV_per_atom": 41, "magnetic_order": "none"}, "notes_on_the_results": {"notes": ["Aligned by the mean electrostatic potential, HSE06's valence-band top lies 0.49 eV below r²SCAN's, and its conduction-band bottom 0.25 eV above r²SCAN's, whose gap is 1.53 eV with the supercell's settings. The chemical potentials are bounded by the crystal's competing phases, calculated in our DFT code with r²SCAN at 0 K, and by N₂ at 1000 K and 1 bar, with free energies from CODATA and the NIST-JANAF tables. Any lower form of its own formula is ignored. These energies put the crystal 41 meV per atom above its competing phases of other formulas, so it is taken as level with them, which narrows the chemical potentials' range or fixes them.", "p-type limit: 1.12 eV, counted from the valence-band top into the gap. With the Fermi level there, F on N (2+) costs nothing. This is with chemical potentials, counted from the elements at 0 K, of −0.51 eV for Ba, −0.83 eV for N and −6.02 eV for F, in equilibrium with solid BaF₂ from the Materials Project, solid Ba₂NF from the Materials Project and solid Ba₁₂N₇ from our own calculations. By these energies the crystal can't form from N₂ at 1000 K and 1 bar (−1.03 eV for N), so the growth that needs the least of that gas is taken, whether or not it is the best. For p-type doping it is usually the worst. The limit depends on how stable solid Ba₁₂N₇ really is, for which only a predicted structure was used.", "In that growth, with the Fermi level at the valence-band top, the formation energies, in the order in which the donors would pin it, are −2.24 eV for F on N (2+), −0.90 eV for the F vacancy (+), −1.71 eV for the N vacancy (2+, spin 1/2), −1.79 eV for the N vacancy (3+), −1.26 eV for Ba on F (3+), −0.74 eV for interstitial Ba (2+), −1.02 eV for interstitial N (3+), −0.25 eV for the N vacancy (+), −0.45 eV for interstitial N (2+, spin 1/2), −0.39 eV for Ba on F (2+, spin 1/2), −0.72 eV for Ba on N (5+), −0.06 eV for N on Ba (3+), 0.03 eV for interstitial N (+, spin 1), 1.05 eV for N on Ba (2+, spin 1/2), 1.45 eV for Ba on F (+), 3.17 eV for Ba on N (2+, spin 1/2), 2.02 eV for N on Ba (+) and 5.74 eV for Ba on N (+, spin 1). For a lower form of Ba on N (+, spin 1), Ba on N (3+) and Ba on N (4+) there is only a rough estimate from PBEsol, by which each would pin the Fermi level later. F on N (2+) has 6 Ba at 2.88 to 3.08 Å, where N had 6 Ba at 2.73 to 3.00 Å.", "n-type limit: 0.36 eV, counted from the conduction-band bottom into the gap. With the Fermi level there, N on F (2−) costs nothing. This is in the same growth. The limit depends on how stable solid Ba₁₂N₇ really is, for which only a predicted structure was used.", "In that growth, with the Fermi level at the conduction-band bottom, the formation energies, in the order in which the acceptors would pin it, are −0.72 eV for N on F (2−), −0.12 eV for interstitial F (−), −0.10 eV for interstitial N (−), 0.24 eV for the Ba vacancy (2−), 0.50 eV for F on Ba (3−), 0.53 eV for N on Ba (3−), 0.43 eV for N on Ba (2−, spin 1/2), 0.65 eV for interstitial N (3−), 0.27 eV for the F vacancy (−), 1.07 eV for interstitial N (2−, spin 1/2), 0.56 eV for N on F (−, spin 1/2), 1.66 eV for F on Ba (2−, spin 1/2), 1.11 eV for N on Ba (−, spin 1), 4.75 eV for Ba on F (3−, spin 1), 7.18 eV for Ba on N (3−), 6.43 eV for Ba on N (2−, spin 1/2), 3.36 eV for Ba on F (−), 3.58 eV for F on Ba (−) and 6.53 eV for Ba on N (−). Where a defect costs more at a greater charge, by these energies it never takes that charge with the Fermi level in the gap. For N on Ba (5−) there is only a rough estimate from PBEsol, by which it would pin the Fermi level later. N on F (2−) has 4 Ba at 2.53 to 2.57 Å, where F had 4 Ba at 2.67 to 2.79 Å and 2 F at 3.04 Å (of which 2 F are now 3.25 Å away).", "Interstitial F (+), F on Ba (+) and Ba on F (4+) are left out, since each doesn't hold that charge here, and takes electrons from the valence band or from distant atoms. The N vacancy (3−), the N vacancy (−), the N vacancy (2−) and Ba on F (2−) are left out, since each doesn't hold that charge here, and gives electrons to the conduction band or to distant atoms. Whether a defect holds a charge was tested only in PBEsol or r²SCAN, so a state that is left out might be held with the Fermi level between r²SCAN's band edge and HSE06's. A hole or an electron in a wide orbital that is made of a band's own states is taken to move with that band's edge from r²SCAN to HSE06. The formation energies above include that change, which is 0.51 eV for Ba on N (3−)."]}, "run_times": {"this_property": ["Our DFT code, r²SCAN single point (14 atoms, 30 k-points): 10 s on 4 vCPUs (Intel Xeon).", "Our DFT code, HSE06 single point with band energies (14 atoms, 30 k-points, bands at 5 k-points): 84 s on 16 vCPUs (AMD EPYC).", "Our DFT code, r²SCAN single point with band energies (14 atoms, 70 k-points, bands at 4 k-points): 17 s on 4 vCPUs (Intel Xeon).", "Our DFT code, r²SCAN DFPT Γ-point phonons, permittivity and Born charges with their ground state (14 atoms, 48 k-points, further k-points of its own for the field's response): 52 s on 16 vCPUs (AMD EPYC).", "pydefect, finite-size charge corrections, 200 runs: 2 to 4 s each on 4 vCPUs, summing to 8.7 min.", "Its runs, timed or not, include those on the perfect crystal, and any on an element, but not those behind its hull of competing phases."]}}